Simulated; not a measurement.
{"formula": "SrRh2Sb2", "space_group": "P4/nmm", "property": "relaxed structure and formation energy", "method": {"name": "r²SCAN", "program": "dft", "known_error": "On compounds other than oxides and halides in our tests, it missed measured formation enthalpies by 0.06 eV per atom and volumes by 1.6% on average. Its competing phases and elements may have used any of our builds. Put on one zero, their energies agreed within 0.13 meV per atom in nine of ten, but about one magnetic run in fifty ended in another state."}, "notes": ["A learned potential took the relaxation's first steps, and DFT finished it. No distortion of lower symmetry was looked for, except any that an order of spins or orbitals brings, so the crystal may be unstable against one.", "The hull is built from a list of measured and predicted phases of these elements, in the same method. Most of those were relaxed by a learned potential and then loosely by DFT, which in a few left the potential's cell as it was.", "In our tests the cohesive energies of 22 transition metals missed by 0.4 eV per atom on average, and a compound carries its elements' errors in proportion.", "The states at the Fermi level are averaged over about 0.1 eV.", "A label such as Rh1 counts that element's sites, in the structure's order.", "The formation energy is relative to fcc Sr (ferromagnetic in r²SCAN, unlike the real metal; the moments lower that metal by about 8 meV per Sr atom), fcc Rh and rhombohedral Sb.", "The calculation leaves out spin–orbit coupling, which is strong on Rh, and can change or remove the moments, and with them the order and any gap."], "caution": "Some of these results are doubtful; see the notes after them.", "structure": {"origin_choice": 2, "cell": {"a": 4.579, "c": 10.55}, "sites": [["Sr", "2c", 0.25, 0.25, 0.2489], ["Rh", "2a", 0.75, 0.25, 0], ["Rh", "2c", 0.25, 0.25, 0.6225], ["Sb", "2b", 0.75, 0.25, 0.5], ["Sb", "2c", 0.25, 0.25, 0.8724]], "relaxed_in": "r²SCAN", "before_relaxation": {"source": "a calculated one, made by putting other elements into a structure from the Materials Project or the Crystallography Open Database and relaxing it with the learned potential PET-OMat", "space_group": "P4/nmm", "origin_choice": 2, "cell": {"a": 4.611, "c": 10.616}, "sites": [["Sr", "2c", 0.25, 0.25, 0.2475], ["Rh", "2a", 0.75, 0.25, 0], ["Rh", "2c", 0.25, 0.25, 0.6245], ["Sb", "2b", 0.75, 0.25, 0.5], ["Sb", "2c", 0.25, 0.25, 0.8726]]}}, "values": {"formation_energy_eV_per_atom": -0.784, "energy_above_hull_meV_per_atom": 0, "cohesive_energy_eV_per_atom": 4.34, "band_gap_eV": 0.0, "states_at_fermi_level_per_eV_per_atom": 0.5, "unenhanced_sommerfeld_coefficient_mJ_per_K2_per_mol_of_atoms": 1.19, "density_g_per_cm3": 8.06, "volume_Å3_per_atom": 22.12, "magnetic_order": "antiferromagnetic", "kind_of_order_is_decided_in_this_method": false, "net_moment_μB_per_formula_unit": 0.0, "dimensions_of_bonding": 3, "is_polar": false, "nearest_neighbours_Å": {"Rh–Sb": 2.63, "Sr–Sb": 3.48}, "neighbours": {"Sr": "8 Sb (4 at 3.48 and 4 at 3.50 Å) and 8 Rh (4 at 3.48 and 4 at 3.51 Å) [1 more Sb at 3.97 Å]", "Rh1": "4 Sb at 2.66 Å, 4 Rh at 3.24 Å and 4 Sr at 3.48 Å", "Rh2": "5 Sb (4 at 2.63 and 1 at 2.64 Å) and 4 Sr at 3.51 Å", "Sb1": "4 Rh at 2.63 Å, 4 Sb at 3.24 Å and 4 Sr at 3.50 Å", "Sb2": "5 Rh (1 at 2.64 and 4 at 2.66 Å) and 4 Sr at 3.48 Å [1 more Sr at 3.97 Å]"}, "lowest_mixture_of_other_formulas": [{"formula": "SrRh6Sb4", "space_group": "P-6m2", "share_of_atoms": 0.629, "formation_energy_eV_per_atom": -0.602, "structure_is_by_analogy": true}, {"formula": "Sr5Sb4", "space_group": "Cmce", "share_of_atoms": 0.257, "formation_energy_eV_per_atom": -1.251, "structure_is_by_analogy": true}, {"formula": "RhSb", "space_group": "Pnma", "share_of_atoms": 0.114, "formation_energy_eV_per_atom": -0.524, "structure_is_from": "the Materials Project"}], "energy_above_that_mixture_meV_per_atom": -25}, "notes_on_the_results": {"notes": ["Another structure of this formula, one built by analogy with a form of SrRh₂As₂, in space group I4/mmm, lies 66 meV per atom above the crystal.", "The relaxed crystal is itself among the listed phases, one from OQMD.", "The magnetic order is undecided, since the lowest states are too close to rank with confidence. DFT often gives a metal weak moments that the real one lacks, so this one's may not be real.", "Its bands and formation energy have no values with spin–orbit coupling, since the further runs for that didn't find the crystal's magnetic state again. Those runs have no gap, with the coupling or without it."]}, "run_times": {"relaxation_and_ground_state": ["The learned potential PET-MAD, first guess at the structure, which DFT may not use (10 atoms): 12 s on 4 vCPUs (AMD EPYC).", "r²SCAN single point, 10 runs: from 14 s (10 atoms, 196 k-points, spin-polarised, light settings) to 82 s (20 atoms, 256 k-points, spin-polarised) on 4 vCPUs, summing to 5.1 min.", "r²SCAN relaxation, 2 runs (10 atoms, spin-polarised): 45 s (192 k-points, 5 steps) and 55 s (384 k-points, 4 steps) on 4 vCPUs (Intel Xeon 6975P-C).", "r²SCAN relaxation, 2 runs (spin-polarised): 27 s (10 atoms, 512 k-points, 4 steps) and 45 s (20 atoms, 256 k-points, 5 steps) on 16 vCPUs (AMD EPYC).", "r²SCAN single point, 5 runs (spin-polarised, light settings): from 1.8 min (20 atoms, 128 k-points) to 3.6 min (20 atoms, 100 k-points) on 4 vCPUs, summing to 15 min.", "r²SCAN single point (20 atoms, 108 k-points, spin-polarised, light settings): 43 s on 16 vCPUs (AMD EPYC).", "r²SCAN single point with band energies (20 atoms, 256 k-points, bands at 75 k-points, spin-polarised): 5.0 min on 4 vCPUs (Intel Xeon Platinum 8259CL).", "r²SCAN single point with density of states, 2 runs (20 atoms, 50 k-points, 400-point k-mesh for the density of states, spin-polarised): 74 to 87 s each on 4 vCPUs (Intel Xeon 6975P-C).", "r²SCAN+SOC single point with density of states (20 atoms, 50 k-points, 400-point k-mesh for the density of states): 17 min on 16 vCPUs (AMD EPYC).", "Together these used 7.1 vCPU-hours."]}}